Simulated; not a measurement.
{"formula": "Yb3Co2H12", "space_group": "P-3m1", "property": "orbital make-up of the electronic states", "method": {"name": "r²SCAN, with Löwdin's projections of the states", "program": "our DFT code", "known_error": "In our tests on 61 crystals, our DFT code and VASP agreed within 0.05 eV on a centre and 1 point on a share nine times in ten, but another choice of orbitals often changes a share by 10 to 60% of itself, and typically moves a centre by 0.1 eV, or by 0.3 for an early metal's d and 0.7 for a metal's p."}, "notes": ["Our DFT code projects the states on free atoms' orbitals, made orthogonal by Löwdin's method, and our own script averages over energy, so counts and shares are approximate.", "A shell's centre is the mean energy of the middle 80% of its filled states, over all its element's atoms, and its marks are the means around their 10% and 90% points. Its count includes its share of the bonds, so a formally empty shell has one too.", "Energies are from the Fermi level, and states are counted down to −12 eV, or −17 for Yb 5d. A shell may have gaps between its marks, so its centre is a mean and needn't be a level. Weight in a distant band can pull a mark far out, and the centre too.", "Densities of states are of both spins, and are converged to about 5%, except beside narrow peaks and in dips. Those at the Fermi level are averaged over about 0.1 eV, so beside a steep edge they take in its tail.", "Most metals' empty p shells aren't projected on, so their neighbours' counts and shares take in part of that weight.", "The d shell of Yb is wide enough to take in part of the neighbours' states, so its weight in the filled states and at the Fermi level can be too high.", "These states are calculated without spin–orbit coupling, which would split Yb 4f.", "The remaining notes are on the crystal's structure and ground state.", "r²SCAN binds trivalent Yb too weakly, by about 0.6 eV for each Yb atom beyond its usual error, and divalent YbCl₂ by 0.4, in our tests against measurement."], "caution": "Some of these results are doubtful; see the notes after them.", "values": {"filled_shells": {"Yb 5d": {"electrons_per_atom": 1.7, "centre_eV": -5.32, "lower_mark_eV": -7.9, "upper_mark_eV": -2.6}, "Yb 4f": {"electrons_per_atom": 13.8, "centre_eV": -0.25, "lower_mark_eV": -0.4, "upper_mark_eV": -0.1}, "Co 3d": {"electrons_per_atom": 7.9, "centre_eV": -3.23, "lower_mark_eV": -5.7, "upper_mark_eV": -2.4}, "H 1s": {"electrons_per_atom": 1.1, "centre_eV": -5.44, "lower_mark_eV": -8.1, "upper_mark_eV": -4.0}}, "states_at_the_fermi_level_per_eV_per_atom": 0.52, "mean_states_per_eV_per_atom_in_ranges_from_the_fermi_level": {"−1.5 to 0 eV": 1.65, "−0.3 to 0 eV": 6.23, "0 to 0.3 eV": 0.18, "0 to 1.5 eV": 0.22}, "shares_at_the_fermi_level_percent": {"Yb 4f": 95, "Co 3d": 3, "Yb 5d": 2, "H 1s": 1}, "states_at_the_fermi_level_per_eV_per_atom_of_its_element": {"Yb 5d": 0.044, "Yb 4f": 2.8, "Co 3d": 0.12, "H 1s": 0.006}}, "structure": {"cell": {"a": 4.661, "c": 7.828}, "sites": [["Yb", "1a", 0, 0, 0], ["Yb", "2d", "1/3", "2/3", 0.3622], ["Co", "2d", "1/3", "2/3", 0.7477], ["H", "6i", 0.1774, 0.8226, 0.6324], ["H", "6i", 0.4877, 0.5123, 0.8639]], "relaxed_in": "r²SCAN", "starting_structure": "a guess, made by putting other elements into another crystal's structure, and relaxing or resizing it with learned potentials"}, "ground_state": {"method": "r²SCAN", "program": "our DFT code", "energy_above_hull_meV_per_atom": 0, "magnetic_order": "ferrimagnetic", "kind_of_order_is_decided_in_this_method": false}, "notes_on_the_results": {"notes": ["Averaged over about 0.1 eV, the curve that gives the ranges' means has 1.530 at its own Fermi level, so the figures at the Fermi level depend much on how the states are smeared and sampled.", "Within 1.5 eV of the Fermi level the density of states, per eV and atom and averaged over about 0.1 eV, is highest (8.83) at −0.25 eV. It stays above half of that from −0.38 to −0.12 eV. Unaveraged, it is under 0.002, as in a gap or a very light band, from about −2.49 to −0.49 eV.", "The remaining notes are on the crystal's structure and ground state.", "The magnetic order is undecided, since the lowest states are too close to rank with confidence. DFT often gives a metal weak moments that the real one lacks, so this one's may not be real.", "r²SCAN puts ytterbium's filled 4f states too high, which often closes a gap, and then makes its magnetic order unreliable. In that functional the crystal's electrons nearly fill whole bands, so the real one may well be a semiconductor.", "Its moment on Yb probably comes from its 4f states lying too high, since divalent Yb has none."]}, "run_times": {"this_property": ["Our DFT code, r²SCAN single point with density of states (17 atoms, 405 k-points, 2,304-point k-mesh for the density of states, spin-polarised): 88 s on 16 vCPUs (Intel Xeon)."]}}